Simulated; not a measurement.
{"formula": "CaLaAgTe3", "space_group": "P2_1/m", "property": "lattice thermal conductivity", "of": {"temperature_K": 600}, "method": {"name": "the phonons' Boltzmann equation with three-phonon, four-phonon and isotope scattering, and wave-like tunnelling between branches, on forces from r²SCAN+rVV10", "program": "The DFT code, phono3py 4.13 and FourPhonon 1.3, with our own scripts for the force constants", "known_error": "In our tests near 300 K, some in PBEsol, crystals that were too anharmonic for this method or had imaginary modes came out at 0.3 to 4 times the measured value."}, "notes": ["The crystal is taken as perfectly ordered, and any mixing of its elements on one kind of site, as in a solid solution, would usually lower the conductivity, and greatly if their masses differ widely.", "An element's sites are numbered in the order in which the structure lists them.", "Wavevectors q are in the reciprocal axes of the conventional cell.", "The values leave out spin–orbit coupling.", "The remaining notes are on the crystal's structure and ground state.", "r²SCAN+rVV10 puts Cu's and Ag's filled d levels too high, so such a compound's gap is typically 0.6 to 1.1 eV too narrow, and can close.", "With spin–orbit coupling a gap in r²SCAN+rVV10 is usually too narrow, so it needn't be nearer the real one than the gap without."], "caution": "Some of these results are doubtful; see the notes after them.", "values": {"conductivity_W_per_m_K": null}, "structure": {"cell": {"a": 8.944, "b": 4.37, "c": 9.805, "beta": 102.97}, "sites": [["Ag", "2e", 0.0803, 0.25, 0.0794], ["Ca", "2e", 0.6685, 0.25, 0.6651], ["La", "2e", 0.1865, 0.25, 0.7419], ["Te", "2e", 0.0867, 0.25, 0.3697], ["Te", "2e", 0.5815, 0.25, 0.3374], ["Te", "2e", 0.7459, 0.25, 0.9963]], "relaxed_in": "r²SCAN+rVV10", "starting_structure": "a calculated one from the Alexandria database"}, "ground_state": {"method": "r²SCAN+rVV10", "program": "dft", "energy_above_hull_meV_per_atom": 21, "magnetic_order": "none"}, "notes_on_the_results": {"notes": ["The conductivity isn't settled, since in displacements as large as thermal motion's at 600 K the cubic forces are 30.8% of the harmonic ones, and we trust force constants of the lattice at rest only up to 30%. Its phonons' widths are on average 7.5% of their frequencies. The fitted force constants give no imaginary phonon.", "The solution itself came to 0.74 W/(m K), as a mean over directions. That and the figures below may be far off, and count as no values. In our tests, crystals that were too anharmonic mostly came out at 0.4 to 0.9 times their measured conductivities, but CuI at 4 times. The force constants were fitted to the forces in 118 randomly displaced supercells, with Born charges found by perturbation theory with r²SCAN.", "By direction, the solution came to 0.63 W/(m K) along a, 1.05 along b and 0.58 along c, and its principal values are 0.52, 0.66 and 1.05. The lowest lies 30° from the normal to a and b.", "The heat capacity is 1.32 MJ/(m³ K). In displacements as large as classical thermal motion's, the cubic forces are 31% of the harmonic ones. The strongest bonds set that figure, which says little of a loosely held atom. Over all the modes, most of which carry little heat, the phonons' widths are on average 7.5% of their frequencies. Four-phonon collisions make 17% of the scattering of those that carry the heat.", "Half of the heat is carried by phonons below 30 cm⁻¹, and nine tenths below 101, in a spectrum that reaches 213. Half is carried by free paths of over 7.6 nm, in modes that hold 1.3% of the heat capacity. Half is carried by phonons that are faster than 1.5 km/s, and half by those that live longer than 5.2 ps. These medians follow whichever modes still carry the heat, so more scattering can raise them. Those figures are of the mean over directions. In the worst one, half of the heat is carried by modes that hold 0.26% of the heat capacity, and the carriers' velocities have a median component that way of 1.1 km/s, and their lifetimes a median of 10 ps. In the best, those are 2.1%, 1.2 km/s and 3.4 ps.", "By frequency, in steps of 20 cm⁻¹ from zero, the shares of the heat are 31, 29, 14, 5, 10 and 6%, with 4% above 120. By branch, counted from the lowest at each wavevector, the first 6 carry 24, 19, 19, 5, 3 and 2%, and the other 30 together 27%.", "These are the 8 modes with the largest shares of the heat on this mesh of 735 wavevectors, each with its number of equivalent wavevectors, its frequency, speed and lifetime, and their joint share: branch 1 at q = (0, 0, 1/7), ×2, 8 cm⁻¹, 1.6 km/s, 160 ps, 3.8%; branch 3 at q = (0, 1/15, 0), ×2, 19 cm⁻¹, 3.7 km/s, 25 ps, 3.2%; branch 1 at q = (1/7, 0, 0), ×2, 9 cm⁻¹, 1.7 km/s, 110 ps, 3.1%; branch 3 at q = (1/7, 0, −1/7), ×2, 22 cm⁻¹, 3.3 km/s, 24 ps, 2.5%; branch 1 at q = (1/7, 1/15, 0), ×4, 13 cm⁻¹, 1.6 km/s, 48 ps, 2.1%; branch 3 at q = (1/7, 0, 0), ×2, 15 cm⁻¹, 2.4 km/s, 33 ps, 1.9%; branch 2 at q = (1/7, 1/15, 0), ×4, 13 cm⁻¹, 1.8 km/s, 38 ps, 1.9%; branch 3 at q = (0, 1/15, 1/7), ×4, 25 cm⁻¹, 3.4 km/s, 10 ps, 1.8%. The modes nearest Γ also stand for the longer waves that the mesh misses, so their shares, and those of the lowest frequencies, depend on the mesh. The four-phonon rates are sampled at random, so the lifetime and share of a mode that is scattered mostly that way can be far off.", "It would be 17% higher without four-phonon scattering, the same with one isotope of each element, and the same by relaxation times. Tunnelling between modes gives 23% of it, or 0.17 W/(m K), which is left out of the shares of the heat above. Our own correction for the longest sound waves, which phono3py's mesh samples poorly, gives 10% of the conductivity. In grains of 100 nm, whose walls scatter every phonon, it is 0.63 W/(m K), or 85% as much. That includes 0.17 W/(m K) of tunnelling, which was calculated again with the walls' scattering added to the modes' widths. Of the heat in those grains, tunnelling aside, half is carried below 39 cm⁻¹ and nine tenths below 105, and the lowest three branches carry 54%. With tunnelling, the conductivity within such a grain is 0.52 W/(m K) along a, 0.94 along b and 0.46 along c. Tunnelling isn't calculated again for the mean values without four-phonon scattering and with one isotope of each element, but is held at 0.17 W/(m K).", "By the fitted force constants, the lowest optical mode at Γ is 37 cm⁻¹, moving the atoms mostly along a, with 47% of its kinetic energy on Te (26% on Te3 and 12% on Te1), 39% on Ag and 10% on La; and the lowest mode of the waves that double the cell, at q = (1/2, 0, 1/2), is 18 cm⁻¹, with 56% of its kinetic energy on Te (40% on Te3 and 11% on Te2) and 38% on Ag. Under 40 cm⁻¹ the fit can be off by tens of cm⁻¹, and can hide a weak instability. A mode can be low because its atoms are heavy, so these shares needn't show which atom is held most loosely.", "At 600 K its phonons are strongly damped. Heat then also shifts their frequencies, which is left out, and can change the value by a third or more.", "A separate calculation of its harmonic spectrum, by frozen waves, found no imaginary mode at its own wavevectors."]}, "run_times": {"this_property": ["Drawing of randomly displaced supercells: 2 s on 4 vCPUs (AMD EPYC).", "r²SCAN+rVV10 single point, 122 runs: from 8 s (36 atoms, 2×2×2 k-mesh) to 38 s (60 atoms, 2×2×2 k-mesh) on 16 vCPUs, summing to 42 min.", "r²SCAN DFPT permittivity and Born charges with their ground state (12 atoms, 72 k-points, further k-points of its own for the field's response): 1.7 min on 16 vCPUs (AMD EPYC).", "phono3py and FourPhonon, phonon Boltzmann transport with three-phonon scattering and randomly sampled four-phonon processes, after a fit of force constants to given forces (12 atoms, 735 three-phonon q-points): 5.1 min on 16 vCPUs (AMD EPYC).", "Together these used 13 vCPU-hours."]}}